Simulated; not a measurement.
{"formula": "Ag2NiRhO4", "space_group": "P2/m", "property": "magnetic ground state among collinear orders", "method": {"name": "r²SCAN+U (U = 2.4 eV on Ni)", "program": "dft", "known_error": "On oxides and halides with a U in our tests, it told rightly whether a magnet has a net moment or is an antiferromagnet in 158 of 184, missed measured ordered moments by 0.3 μB on average, and gave an order to 10 of 11 that really have none. Its competing phases and elements may have used any of our builds. Put on one zero, their energies agreed within 0.13 meV per atom in nine of ten, but about one magnetic run in fifty ended in another state."}, "notes": ["The moments are spins alone, and a site's is that within a sphere whose radius is about 0.4 of its atom's shortest bond. That holds only a third to three quarters of a 4d or 5d ion's spin.", "A label such as Ag1 counts that element's sites, in the structure's order.", "The polarisation is averaged over about 0.1 eV."], "caution": "Some of these results are doubtful; see the notes after them.", "values": {"magnetic_order": "ferrimagnetic", "kind_of_order_is_decided_in_this_method": true, "net_moment_μB_per_formula_unit": 1.0, "magnetisation_T": 0.12, "site_moments_μB": {"Ag1": -0.04, "Ni": 1.55, "Rh": -0.34, "O1": -0.07}, "spin_polarisation_at_fermi_level_percent": 100, "whole_band_gap_of_the_insulating_spin_eV": 1.61, "list_of_orders": [{"order": "parallel spins on Ni with Rh opposed", "energy_meV_per_magnetic_atom": 0}, {"order": "spins opposed in none of the Ni–Ni pairs at 3.03 Å, none at 5.25 Å and all at 6.44 Å", "energy_meV_per_magnetic_atom": 12.2}, {"order": "spins opposed in half of the Ni–Ni pairs at 3.03 Å, half at 5.25 Å and none at 6.44 Å", "energy_meV_per_magnetic_atom": 53}, {"order": "spins opposed in all of the Ni–Ni pairs at 3.03 Å, all at 5.25 Å and all at 6.44 Å", "energy_meV_per_magnetic_atom": 55}]}, "structure": {"cell": {"a": 5.246, "b": 3.029, "c": 6.435, "beta": 106.02}, "sites": [["Ag", "1a", 0, 0, 0], ["Ag", "1e", 0.5, 0.5, 0], ["Ni", "1f", 0, 0.5, 0.5], ["Rh", "1g", 0.5, 0, 0.5], ["O", "2m", 0.1169, 0, 0.3392], ["O", "2n", 0.3977, 0.5, 0.6661]], "relaxed_in": "r²SCAN+U (U = 2.4 eV on Ni)", "starting_structure": "a guess, made by putting other elements into another crystal's structure, and relaxing or resizing it with learned potentials"}, "ground_state": {"method": "r²SCAN+U", "program": "dft", "energy_above_hull_meV_per_atom": 0}, "notes_on_the_results": {"notes": ["By their coarse meshes of k-points, the list's energies can be several meV off.", "This is the lowest state found from 14 collinear starts. The list's distances and energies, per Ni, are from rougher runs with fewer k-points, on the structure relaxed from parallel spins. With the two compared states relaxed and with the full k-points, the best other state whose large spins aren't parallel lies 10.0 meV per Ni higher. The list leaves out further states, from +59 up.", "The electrons with a U may settle in several states, and this is the lowest that a search found in this cell.", "It is a half-metal, with its gap in the minority spin.", "The crystal comes out as a metal with its U, which suits insulators: a U favours moments, and an order of charges or orbitals that would open a gap can be missed.", "The ground state leaves out spin–orbit coupling, which is strong on Rh, and can change or remove the moments, and with them the order and any gap."]}}